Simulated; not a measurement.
{"formula": "Ga2UBr6", "space_group": "P2_1/c", "property": "band gap", "method": {"name": "HSE06, without phonons or spin–orbit coupling", "program": "dft", "known_error": "We have no test on such magnets, and in our tests on four magnetic dioxides of actinides HSE06 missed the measured gap by 0.3 eV on average."}, "notes": ["The least direct gap is taken within one spin.", "Spin–orbit coupling, which is left out, splits the 5f bands of uranium, and may change this gap markedly.", "Coordinates of k are in the reciprocal axes of the conventional cell.", "The remaining notes are on the crystal's structure and ground state.", "The ground state's moments on uranium are the spins alone, without the orbital moments that spin–orbit coupling brings. The real moments on uranium, and their order, may be quite different, or they may vanish.", "r²SCAN+U can choose the wrong magnetic order, or give one to a crystal that really has none."], "caution": "The crystal's structure or ground state is in some doubt; see the notes after the results.", "values": {"band_gap_eV": 2.62, "gap_type": "indirect, but nearly direct", "valence_top_at": "zone-boundary point k = (0.5, 0, 0)", "conduction_bottom_at": "zone-boundary point k = (0.5, 0.5, 0)", "least_direct_gap_eV": 2.65, "least_direct_gap_at": "zone-boundary point k = (0.5, 0, 0)", "band_gap_with_spin_orbit_eV": null, "sizes_of_the_largest_moments_within_atomic_spheres_μB": {"U": 1.94}}, "structure": {"cell": {"a": 7.418, "b": 7.968, "c": 12.464, "beta": 121.41}, "sites": [["Ga", "4e", 0.3308, 0.1127, 0.8021], ["U", "2a", 0, 0, 0], ["Br", "4e", 0.1023, 0.0378, 0.2469], ["Br", "4e", 0.2379, 0.7086, 0.0676], ["Br", "4e", 0.3665, 0.1792, 0.0479]], "relaxed_in": "r²SCAN+U (U = 1 eV on uranium)", "starting_structure": "a calculated one from the Alexandria database"}, "ground_state": {"method": "r²SCAN+U", "program": "dft", "energy_above_hull_meV_per_atom": 98, "band_gap_eV": 1.53, "band_gap_with_spin_orbit_eV": 1.46, "magnetic_order": "ferromagnetic", "kind_of_order_is_decided_in_this_method": false}, "notes_on_the_results": {"notes": ["Both edges belong to the majority spin.", "HSE06 with spin–orbit coupling isn't set up here for magnets. The change that the coupling makes in r²SCAN+U would leave a gap of 2.55 eV, but what it does to this partly filled shell there needn't hold in HSE06.", "The remaining notes are on the crystal's structure and ground state.", "The magnetic order is undecided, since the lowest states are too close to rank with confidence. The spins lie 7.4 Å or more apart and hardly couple, so they would be paramagnetic at all but the lowest temperatures.", "The gap depends on the order: in r²SCAN+U and on the same k-points, another state, with opposed spins and no net moment, has a gap that is 0.06 eV wider."]}, "run_times": {"this_property": ["HSE06 single point with band energies (18 atoms, 12 k-points, bands at 6 k-points, spin-polarised): 42 min on 16 vCPUs (Intel Xeon).", "HSE06 single point with band energies (18 atoms, 12 k-points, bands at 6 k-points, spin-polarised): 18 min on 32 vCPUs (Intel Xeon).", "PBEsol+U single point, 2 runs (18 atoms, 4 k-points, spin-polarised): 43 s to 5.3 min each on 4 vCPUs (Intel Xeon).", "PBEsol+U search for the lowest filling of the orbitals (18 atoms, 4 k-points, spin-polarised, light settings): 9.1 min on 4 vCPUs (Intel Xeon).", "Together these used 22 vCPU-hours."]}}